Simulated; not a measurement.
{"formula": "Sc2PtAl8", "space_group": "P4/mmm", "property": "optical response and colour of a metal", "method": {"name": "r²SCAN", "program": "dft", "known_error": "In our tests on 21 metals, its reflectance near 633 nm missed the measured one by 4 percentage points in the median, but by 19 to 28 in copper, TiN and AuAl₂, and in an earlier test by 38 in VN."}, "notes": ["The spectrum is that of independent particles, without local fields or spin–orbit coupling. The free electrons' damping isn't calculated, but taken as 0.1 eV. The transitions between bands are smeared by 0.1 eV, and their lifetimes, which would smooth peaks and dips, are left out.", "A reflectance is a flat surface's at normal incidence, and the colour is that of its mirror reflection in daylight. They and ε are means over polarisations. The film is free-standing and has that mean ε, and the sunlight is AM1.5G. The sphere is far smaller than the wavelength, and a value for a range is a mean over photon energy. The dip is the lowest clear local minimum from 390 to 750 nm, and its place is only rough.", "The lowest plasmon is taken as the first energy at which ε₁ rises through zero with an ε₂ under 2, or under 5 if that zero is sharp. The strongest peak of energy loss can lie far higher. Over 8 eV ε₁ often grazes zero, so the plasmon can be many eV wide, and another zero could have counted. Its energy hasn't been tested against measurement."], "structure": {"cell": {"a": 4.179, "c": 10.821}, "sites": [["Sc", "2g", 0, 0, 0.3147], ["Pt", "1a", 0, 0, 0], ["Al", "2e", 0, 0.5, 0.5], ["Al", "2h", 0.5, 0.5, 0.3093], ["Al", "4i", 0, 0.5, 0.1308]], "relaxed_in": "r²SCAN", "starting_structure": "a calculated one from the Alexandria database"}, "values": {"unscreened_plasma_energy_of_free_electrons_eV": 4.82, "least_unscreened_plasma_energy_over_polarisations_eV": 3.0, "polarisation_of_plasmon_and_onset": "across c", "lowest_plasmon_eV": 16.28, "interband_onset_eV": null, "reflectance_percent": {"450 nm": 59, "550 nm": 57, "633 nm": 55, "650 nm": 54}, "permittivity_at_633_nm": {"ε1": 6.1, "ε2": 26}, "dip_in_reflectance": {"wavelength_nm": 700, "reflectance_percent": 53}, "interband_ε2": {"0.5 eV": 26, "0.75 eV": 19, "1 eV": 23, "1.25 eV": 27, "1.5 eV": 29, "2 eV": 26, "3 eV": 17, "5 eV": 9.4}, "colour_CIELAB": {"L*": 80, "a*": -1, "b*": -1, "C*": 2}, "sunlight_absorbed_by_an_opaque_piece_percent": 42, "daylight_through_a_10_nm_film_percent": 16, "width_of_hyperbolic_range_eV": 0.0, "absorption_of_a_small_sphere_in_water_um2_per_um3": {"400 to 700 nm": 11, "700 to 1350 nm": 5.1}, "mean_interband_ε2_from_800_to_2500_nm": 24}, "ground_state": {"method": "r²SCAN", "program": "dft", "energy_above_hull_meV_per_atom": 24, "magnetic_order": "none"}, "notes_on_the_results": {"notes": ["The free electrons' plasma energy is 4.82 eV (5.5 across c and 3.0 along c). The plasmon is given for light polarised across c, where the crystal conducts best. That polarisation's ε₁ first rises through zero at 1.08 eV, but with an ε₂ of 22 that is too damped to count as a plasmon. The lowest zero that is sharp, or has little loss, is the plasmon at 16.28 eV.", "Up to 8 eV, the mean ε₂ of the transitions between bands has a local peak of 30 at 1.4 eV. For light polarised across c, the ε₂ of the transitions between bands is already over 1 at 0.3 eV, the lowest energy that is looked at, so no onset is given. A clear window, in which it stays under 1 just above the plasmon, is looked for only where the plasmon lies under 5 eV.", "At 633 nm, depending on the polarisation, it reflects 56% across c and 53% along c, a contrast of 3 points.", "The absorption of a small sphere of it in water has no strong, clear peak between 0.5 and 5 eV, but rises to 54 μm² per μm³ by 5 eV. The sphere's plasmon needs ε₁ near −3.5 and a small ε₂.", "From 0.58 eV to 1.08 eV, ε₁ is negative for one polarisation and positive for another, and that is the widest of several such stretches. But to count as hyperbolic it has to be larger in size than ε₂ in both, and no such range is 0.05 eV wide. Within that stretch it comes nearest at 0.88 eV, where ε is −11 + 18i across c and 16 + 31i along c."]}, "run_times": {"this_property": ["r²SCAN single point with independent-particle optics (11 atoms, 324 k-points, 72 empty bands): 6.7 min on 4 vCPUs (AMD EPYC)."]}}